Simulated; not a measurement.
{"formula": "Rb2PbRh3F12", "space_group": "R-3m", "property": "magnetic ground state among collinear orders", "method": {"name": "r²SCAN", "program": "dft", "known_error": "On oxides and halides that come out as metals without a U in our tests, it told rightly whether a magnet has a net moment or is an antiferromagnet in 25 of 44, and gave moments to 32 of 38 that have no magnetic order. Its competing phases and elements may have used any of our builds. Put on one zero, their energies agreed within 0.13 meV per atom in nine of ten, but about one magnetic run in fifty ended in another state."}, "notes": ["The moments are spins alone, and a site's is that within a sphere whose radius is about 0.4 of its atom's shortest bond.", "The values with spin–orbit coupling rest on a further run, with no atom moved and the spins started along c. All the others leave it out.", "The polarisation is averaged over about 0.1 eV.", "Without a U, r²SCAN can turn an insulating oxide or halide with moments into a metal.", "r²SCAN can give a metal moments that are too large, or that the real one lacks, and can choose the wrong order."], "caution": "Some of these results are doubtful; see the notes after them.", "values": {"magnetic_order": "ferromagnetic", "kind_of_order_is_decided_in_this_method": false, "net_moment_μB_per_formula_unit": 1.0, "magnetisation_T": 0.04, "site_moments_μB": {"Rh": 0.25}, "spin_polarisation_at_fermi_level_percent": 100, "whole_band_gap_of_the_insulating_spin_eV": 1.77, "with_spin_orbit": {"sizes_of_spin_moments_μB": {"Rh": 0.25}, "net_spin_moment_μB_per_formula_unit": 1.01}, "without_it_on_the_same_k_points": {"sizes_of_spin_moments_μB": {"Rh": 0.25}, "net_spin_moment_μB_per_formula_unit": 1.0}, "list_of_orders": [{"order": "parallel spins", "energy_meV_per_magnetic_atom": 0}, {"order": "spins opposed in none of the Rh–Rh pairs at 3.79 Å and all at 6.25 Å", "energy_meV_per_magnetic_atom": 0.0}, {"order": "spins opposed in 1/3 of the Rh–Rh pairs at 3.79 Å and 1/3 at 6.25 Å", "energy_meV_per_magnetic_atom": 19.5}, {"order": "spins opposed in 2/3 of the Rh–Rh pairs at 3.79 Å and 1/3 at 6.25 Å (0.3 μB on only 1/3 of the Rh)", "energy_meV_per_magnetic_atom": 34}]}, "structure": {"cell": {"a": 7.581, "c": 17.564}, "sites": [["Rb", "6c", 0, 0, 0.3873], ["Pb", "3a", 0, 0, 0], ["Rh", "9d", 0.5, 0, 0.5], ["F", "18h", 0.1335, 0.8665, 0.1484], ["F", "18h", 0.1542, 0.8458, 0.7206]], "relaxed_in": "r²SCAN", "starting_structure": "a calculated one from the Alexandria database"}, "ground_state": {"method": "r²SCAN", "program": "dft", "energy_above_hull_meV_per_atom": 54}, "notes_on_the_results": {"notes": ["By their coarse meshes of k-points, the list's energies can be several meV off.", "The magnetic order is undecided, since the lowest states are too close to rank with confidence. One of them has opposed spins and no net moment, and the values are for another.", "This is the lowest state found from eight collinear starts. The list's distances and energies, per Rh, are from rougher runs with fewer k-points, on the structure relaxed from parallel spins. With the full k-points, and relaxed only where that promised a gain, the best other state lies within 0.1 meV per Rh of it. The list leaves out further states, from +34 up.", "The ground state's Fermi level lies about 0.2 eV above a gap of about 1.0 eV, with 1 electron between them for every 18 atoms. It is a half-metal, with its gap in the minority spin."]}}